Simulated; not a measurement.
{"formula": "Rb2ZnH4", "space_group": "Pnma", "property": "refractive index and optical absorption", "method": {"name": "r²SCAN by independent particles, moved to HSE06's gap, without excitons, local fields, phonons or spin–orbit coupling", "program": "dft", "known_error": "In our tests on 54 crystals with direct gaps over 1.2 eV, it missed the refractive index measured below the gap by 3% on average, while Abbe numbers were about a quarter too high, and absorption near the edge was often only half the measured."}, "notes": ["Coordinates of k are in the reciprocal axes of the conventional cell.", "The remaining notes are on the crystal's structure and ground state.", "The gap in r²SCAN is typically 20 to 30% too narrow, by our tests."], "structure": {"cell": {"a": 8.142, "b": 5.997, "c": 10.55}, "sites": [["Rb", "4c", 0.0172, 0.25, 0.185], ["Rb", "4c", 0.3407, 0.25, 0.9045], ["Zn", "4c", 0.2578, 0.25, 0.5825], ["H", "4c", 0.1949, 0.25, 0.4337], ["H", "4c", 0.459, 0.25, 0.5937], ["H", "8d", 0.1835, 0.0261, 0.652]], "relaxed_in": "r²SCAN", "starting_structure": "a calculated one from the Materials Project"}, "values": {"refractive_index_at_long_wavelengths": 1.7, "electronic_permittivity": 2.89, "refractive_index_at_589_nm": 1.74, "birefringence_at_long_wavelengths": 0.002, "birefringence_at_589_nm": 0.003, "abbe_number": 25, "onset_of_direct_absorption_at_1_per_μm_eV": 5.33, "onset_above_band_gap_eV": 0.14, "onset_of_direct_absorption_at_10_per_μm_eV": 5.52, "direct_absorption_at_589_nm_per_μm": 0, "efficiency_of_an_ideal_solar_cell_0.5_μm_thick_by_direct_absorption_percent": 0.0}, "ground_state": {"method": "r²SCAN", "program": "dft", "energy_above_hull_meV_per_atom": 0, "magnetic_order": "none"}, "notes_on_the_results": {"notes": ["Every transition is moved up by 0.60 eV, which makes the least direct gap 5.23 eV, as in HSE06. The band gap in HSE06 is 5.19 eV, and without phonons nothing is absorbed between the two.", "The transition across r²SCAN's least direct gap, at a point near k = (0, 0.34, 0.02), is forbidden or nearly so: its Kane energy 2|p|²/m is under 0.01 eV. The first transition at that point whose mean Kane energy is 1 eV or more lies 0.26 eV higher.", "The polarisations' onsets lie close together: their spread, from where one reaches 1 per μm to where all do, is 0.03 eV.", "Up to 12 eV, the mean ε₂, smoothed, has a peak of 6.3 at 6.4 eV.", "The onsets share the error of HSE06's gap. In our tests on crystals other than halides to which it gave 4 to 6 eV, HSE06 missed 14 measured band gaps by 0.4 eV on average, nearly always too narrow, and 28 edges of absorption by as much, either way."]}, "run_times": {"this_property": ["HSE06 single point with band energies (28 atoms, 18 k-points, bands at 10 k-points): 31 s on 16 vCPUs (AMD EPYC).", "r²SCAN single point with independent-particle optics, 2 runs (28 atoms, 36 k-points): 34 s (1 k-point for the optics, 61 empty bands) and 7.1 min (101 empty bands) on 4 vCPUs (AMD EPYC).", "Together these used 39 vCPU-minutes."]}}